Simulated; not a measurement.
{"formula": "Ti3O3N2", "space_group": "Cmcm", "property": "point defect", "of": {"defect": "F on O's site", "site": ["O", "8f", 0, 0.0449, 0.118]}, "method": {"name": "r²SCAN supercell at one k-point, searched from several starting structures in PBEsol, corrected for its size, and set against HSE06's band edges", "program": "VASP 6.6.1, with our DFT code for the band edges and the permittivity, and pydefect 0.10.1 for the correction", "known_error": "Twenty donors' levels were 0.15 eV from measured ones on average, but the seven deeper than 0.1 eV were 0.4 off and the worst 1.4; formation energies were 0.5 eV off for Schottky and Frenkel pairs, nearly all in halides, and a like calculation of neutral oxygen vacancies was 0.8 eV off."}, "notes": ["Charges from +1 to −1 were calculated, in a supercell of 80 atoms whose images lie 9.7 Å apart. There, at one mean-value k-point, away from Γ, VASP relaxed nine defect structures with PBEsol, and then, with r²SCAN, the best at each charge that the defect held. A relaxation stops, often at its first step in the second functional, once it is predicted to gain under 4 meV more in the first or 8 meV in the second, and that gain is counted. One that runs out of steps may have up to 50 meV left. The size correction (after Kumagai and Oba) uses a static permittivity of 22 to 58 by axis. Of two sites it is on the one that is lowest at a charge of +1, by 0.37 eV in PBEsol. Its other charges were started only there, and on another site its levels may differ.", "Only the nearest neighbours are listed, so longer bonds may be left out. In such a compound of Ti, HSE06's gap may be too wide as well as too narrow, and the levels' depths err with it. The edges' error also passes into the formation energies of charged states, and of those with a shallow or localised carrier.", "The remaining notes are on the crystal's structure and ground state.", "The gap in r²SCAN is typically 20 to 30% too narrow, by our tests."], "caution": "Some of these results are doubtful; see the notes after them.", "structure": {"cell": {"a": 3.814, "b": 9.749, "c": 9.833}, "sites": [["Ti", "4c", 0, 0.1992, 0.25], ["Ti", "8f", 0, 0.1433, 0.5528], ["O", "4c", 0, 0.7511, 0.25], ["O", "8f", 0, 0.0449, 0.118], ["N", "8f", 0, 0.3071, 0.0772]], "relaxed_in": "r²SCAN", "starting_structure": "a calculated one from the Materials Project"}, "values": {"host_band_gap_eV": 2.73, "stable_charges": [1, 0], "further_charges_may_be_stable": true, "transition_levels": [{"charges": "+1/0", "above_valence_band_eV": 2.72, "below_conduction_band_eV": 0.01, "kind": "shallow donor"}], "formation_energy_with_fermi_level_at_valence_band_top_eV": {"+1": -1.86, "0": 0.86}, "formation_energy_with_fermi_level_in_mid_gap_eV": -0.49, "growth_for_these_energies": {"chemical_potentials_from_elements_at_0_K_eV": {"F": -3.68, "O": -3.0}, "in_equilibrium_with": ["the phases into which the crystal would decompose, in its place", "solid Ti₈N₉ from our own calculations", "solid TiO₂ from the Materials Project", "solid Ti₂N₂F from Alexandria"]}}, "ground_state": {"method": "r²SCAN", "program": "our DFT code", "energy_above_hull_meV_per_atom": 14, "magnetic_order": "none"}, "notes_on_the_results": {"notes": ["Aligned by the mean electrostatic potential, HSE06's valence-band top lies 0.39 eV below r²SCAN's, and its conduction-band bottom 0.50 eV above r²SCAN's, whose gap is 1.85 eV with the supercell's settings. Unless it is said below, a deep level stays put while those edges move, so its depth changes by that edge's shift.", "The level (+1/0) is shallow: no deeper state of its electron was found by a search that began in PBEsol, and a hydrogen-like model with a calculated band mass of 1 free-electron masses binds it by roughly 0.011 eV.", "At a charge of +1, it has 3 Ti at 2.06 to 2.13 Å and 1 O at 2.44 Å, where O had 3 Ti at 1.93 to 1.99 Å and 1 O at 2.48 Å.", "By these energies the crystal can't form from N₂ and O₂ at 1000 K and 1 bar (−1.03 eV for N and −1.10 eV for O), so, of the growths that its competing phases allow, the one that needs the least of those gases is taken, whether or not it is the best. These energies put the crystal 13 meV per atom above its competing phases of other formulas, which is within the functional's error, so it is taken as level with them, which narrows the chemical potentials' range or fixes them.", "At a charge of −1 the extra electrons spread widely from each of the search's usual starting structures that settled in PBEsol, whose conduction band lies too low. So four distorted starting structures were relaxed again at a k-point where that band lies 0.14 eV higher. None gave a settled structure with those electrons localised in the gap. A DX centre isn't ruled out.", "With the Fermi level less than 1.86 eV above the valence-band top its energy is below zero, so it would form until it had pushed the Fermi level back.", "Another form of this crystal is 4 meV per atom lower, so this one may be unstable to a distortion that this supercell can't hold."]}, "run_times": {"this_property": ["Our DFT code, r²SCAN single point (16 atoms, 48 k-points): 15 s on 4 vCPUs (Intel Xeon).", "Our DFT code, HSE06 single point with band energies (16 atoms, 81 k-points, bands at 3 k-points): 98 s on 16 vCPUs (AMD EPYC).", "Our DFT code, r²SCAN single point with band energies (16 atoms, 108 k-points, bands at 4 k-points): 11 s on 4 vCPUs (AMD EPYC).", "Our DFT code, r²SCAN DFPT Γ-point phonons, permittivity and Born charges with their ground state (16 atoms, 80 k-points, further k-points of its own for the field's response): 36 s on 16 vCPUs (AMD EPYC).", "pydefect, finite-size charge corrections, 11 runs: 2 to 4 s each on 4 vCPUs, summing to 25 s.", "Its runs, timed or not, include those on the perfect crystal, and any on an element, but not those behind its hull of competing phases."]}}